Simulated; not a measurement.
{"formula": "NaAgCl4", "space_group": "P2_1/c", "property": "one free layer's structure and bands, and the energy to peel it off the crystal", "method": {"name": "r²SCAN+rVV10, with HSE06 for the gap that is marked so", "program": "dft", "known_error": "In our tests its exfoliation energies lay within the wide scatter of measurements for three crystals and 35% under the one measurement for a fourth, the gaps of 11 monolayers were on average a fifth narrower than tunnelling spectra give on a substrate (which itself narrows them), and the ionisation energies of three dichalcogenides were within 0.15 eV of the usual values on a substrate, so that with the narrow gaps their affinities came out 0.4 to 0.6 eV too large, while wide-gap BN's ionisation energy was 1.5 eV too small. Those tests were all without HSE06."}, "notes": ["Here k is in the reciprocal vectors of the layer's cell.", "The layer's values leave out spin–orbit coupling.", "The shortest contact between the crystal's layers is Cl–Cl.", "The layer was relaxed with about 14 Å of vacuum between its images, keeping its symmetry, and wasn't tested for distortions or unstable vibrations. Its cell is converged to about 0.3% by its stress, with any steps made between relaxations in fixed cells.", "The space group and the ground state are the bulk crystal's, as are the sizes of the errors in the later notes, though their warnings about the method hold for the layer too."], "caution": "Some of these results are doubtful; see the notes after them.", "values": {"exfoliation_energy_meV_per_Å2": 13.3, "exfoliation_energy_meV_per_atom": 59, "layer_band_gap_eV": 1.29, "layer_gap_is_direct": null, "layer_least_direct_gap_eV": 1.37, "layer_least_direct_gap_at": "k = (0, 0.5)", "layer_band_gap_hse06_eV": 2.23, "layer_ionisation_energy_eV": 8.12, "layer_electron_affinity_eV": 6.83, "layer_magnetic_order": "none", "layer_thickness_between_outermost_nuclei_Å": 3.02, "layer_strain_when_freed_percent": {"least": -2.0, "greatest": 0.6}, "layer_spacing_in_the_crystal_Å": 5.41, "shortest_contact_between_layers_Å": 3.41}, "structure": {"free_layer": {"layer_group_in_its_standard_setting": "p-1", "cell": {"a": 4.001, "b": 6.593, "gamma": 88.54}, "columns": ["element", "x", "y", "height_Å"], "atoms": [["Na", 0.0, 0.5, 0.0], ["Ag", 0.5, 0.0, 0.0], ["Cl", 0.1426, 0.1617, -1.509], ["Cl", 0.4952, 0.7117, -1.334], ["Cl", 0.5048, 0.2883, 1.334], ["Cl", 0.8574, 0.8383, 1.509]], "relaxed_in": "r²SCAN+rVV10"}, "bulk_crystal": {"cell": {"a": 6.614, "b": 4.043, "c": 12.846, "beta": 122.64}, "sites": [["Na", "2a", 0, 0, 0], ["Ag", "2d", 0.5, 0, 0.5], ["Cl", "4e", 0.0837, 0.002, 0.381], ["Cl", "4e", 0.4925, 0.6461, 0.6412]], "relaxed_in": "r²SCAN+rVV10", "starting_structure": "a calculated one from the Alexandria database"}}, "ground_state": {"method": "r²SCAN+rVV10", "program": "dft", "energy_above_hull_meV_per_atom": 17, "magnetic_order": "none"}, "notes_on_the_results": {"notes": ["The layer's gap comes out indirect, with its valence top at Γ and its conduction bottom at k = (0, 0.5), but by under 0.1 eV, too little for the method to settle.", "In HSE06, by the DFT code, at the same positions and without spin–orbit coupling, the layer's gap is 2.23 eV, direct or nearly so. The crystal's gap in HSE06 is 1.89 eV.", "The remaining notes are on the crystal's structure and ground state.", "At its size, the gap in r²SCAN+rVV10 is typically 20 to 40% too narrow, by our tests, and can be under half the real one."]}, "run_times": {"this_property": ["r²SCAN+rVV10 single point, 12 runs: from 8 s (6 atoms, 24 k-points, cell with vacuum) to 54 s (12 atoms, 72 k-points) on 4 vCPUs, summing to 4.8 min.", "r²SCAN+rVV10 single point (12 atoms, 72 k-points): 9 s on 16 vCPUs (AMD EPYC).", "r²SCAN+rVV10 relaxation in a fixed cell, 5 runs (6 atoms, 24 k-points, cell with vacuum, 4 steps): 6 to 9 s each on 16 vCPUs (AMD EPYC), summing to 36 s.", "r²SCAN+rVV10 single point with band energies, 2 runs (6 atoms, 24 k-points, cell with vacuum): 7 s (bands at 83 k-points) and 8 s (bands at 82 k-points) on 16 vCPUs (AMD EPYC).", "r²SCAN+rVV10 single point with band energies (6 atoms, 24 k-points, bands at 15 k-points, cell with vacuum): 24 s on 4 vCPUs (Intel Xeon).", "HSE06 single point with band energies (6 atoms, 30 k-points, bands at 6 k-points): 29 s on 32 vCPUs (Intel Xeon).", "HSE06 single point with band energies (12 atoms, 72 k-points, bands at 3 k-points): 27 s on 16 vCPUs (AMD EPYC).", "Together these used 59 vCPU-minutes."]}}